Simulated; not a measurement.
{"formula": "PdSeIBr", "space_group": "P-1", "property": "Bader charges", "method": {"name": "r²SCAN+rVV10, with Bader's analysis of the density", "program": "our DFT code", "known_error": "In our tests on over 100 crystals, our DFT code's and VASP's mean charges of an element differed by 0.01 e in the median, and by about 0.3 e at most, in perchlorates, where our DFT code's match a calculation with all the electrons."}, "notes": ["A Bader charge is not an oxidation state: in a salt it's usually smaller, and in an alloy it also counts how the atoms share the space.", "Our own script averages the atoms' charges, and gives any maximum of the density on a bond between two like atoms of a non-metal or metalloid to those atoms.", "The values leave out spin–orbit coupling."], "caution": "The crystal's structure or ground state is in some doubt; see the notes after the results.", "values": {"mean_charges_e": {"Pd": 0.2, "Se": 0.14, "I": -0.11, "Br": -0.22}, "mean_basin_volumes_Å3": {"Pd": 18.4, "Se": 22.6, "I": 35.8, "Br": 33.4}}, "structure": {"cell": {"a": 4.147, "b": 6.858, "c": 8.793, "alpha": 115.98, "beta": 92.94, "gamma": 98.3}, "sites": [["Pd", "2i", 0.251, 0.2632, 0.0026], ["Se", "2i", 0.3426, 0.6623, 0.1642], ["I", "2i", 0.1331, 0.8284, 0.793], ["Br", "2i", 0.3307, 0.2702, 0.5769]], "relaxed_in": "r²SCAN+rVV10", "starting_structure": "a calculated one, made by putting other elements into a structure from the Materials Project or the Crystallography Open Database and relaxing it with the learned potential PET-OMat"}, "ground_state": {"method": "r²SCAN+rVV10", "program": "our DFT code", "energy_above_hull_meV_per_atom": 33, "magnetic_order": "none"}, "notes_on_the_results": {"notes": ["The remaining notes are on the crystal's structure and ground state.", "In our tests on compounds of Rh, Ir, Pd, Pt or Au with oxygen or a halogen, so narrow a gap in r²SCAN+rVV10 was typically 45 to 65% narrower than HSE06's, which may itself be too wide."]}, "run_times": {"this_property": ["Our DFT code, r²SCAN+rVV10 single point with Bader charges (8 atoms, 192 k-points): 12 s on 16 vCPUs (Intel Xeon)."]}}